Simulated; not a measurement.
{"formula": "Sc3CoSn", "space_group": "P6_3/mmc", "property": "magnetic ground state among collinear orders", "method": {"name": "r²SCAN", "program": "dft", "known_error": "On metals of V to Ni other than oxides and halides in our tests, it told rightly whether a magnet has a net moment or is an antiferromagnet in 82 of 96, made strong magnets' net moments 14% too large on average, and gave moments to 13 of 22 that have no magnetic order. Its competing phases and elements may have used any of our builds. Put on one zero, their energies agreed within 0.13 meV per atom in nine of ten, but about one magnetic run in fifty ended in another state."}, "notes": ["The moments are spins alone, and a site's is that within a sphere whose radius is about 0.4 of its atom's shortest bond.", "The values with spin–orbit coupling rest on a further run, with no atom moved and the spins started along c. All the others leave it out.", "r²SCAN puts the magnetic metals Cr, Fe and Co too low in energy beside many of their compounds, so one that has been made can seem unstable, most of all where that element is among its competing phases.", "Plain r²SCAN's moments in the antiferromagnetic metals that we tested were about right where the measured ones are large, but 1 to 2 μB too high where those are about 2 μB or less. Plain r²SCAN also gives moments, small or large, to many metals that have no magnetic order."], "caution": "Some of these results are doubtful; see the notes after them.", "structure": {"cell": {"a": 6.898, "c": 5.07}, "sites": [["Sc", "6h", 0.8257, 0.6514, 0.25], ["Co", "2a", 0, 0, 0], ["Sn", "2c", "1/3", "2/3", 0.25]], "relaxed_in": "r²SCAN", "starting_structure": "a calculated one from the Alexandria database"}, "values": {"magnetic_order": "antiferromagnetic", "kind_of_order_is_decided_in_this_method": true, "net_moment_μB_per_formula_unit": 0.0, "site_moments_μB": {"Co": [0.25, -0.25]}, "with_spin_orbit": {"sizes_of_spin_moments_μB": {"Co": 0.23}}, "without_it_on_the_same_k_points": {"sizes_of_spin_moments_μB": {"Co": 0.23}}, "list_of_orders": [{"order": "the ground state's order (spins opposed in all of the Co–Co pairs at 2.54 Å and none at 6.90 Å)", "energy_meV_per_magnetic_atom": -5.1}, {"order": "no moments", "energy_meV_per_magnetic_atom": 0}]}, "ground_state": {"method": "r²SCAN", "program": "dft", "energy_above_hull_meV_per_atom": 103}, "notes_on_the_results": {"notes": ["By their coarse meshes of k-points, the list's energies can be several meV off.", "Spins are opposed in all of the Co–Co pairs at 2.54 Å. The spins form alternating (001) layers, 2.5 Å apart. DFT often gives a metal weak moments that the real one lacks, so this one's may not be real.", "This is the lowest state found from seven collinear starts. The list's distances and energies, per Co, are from rougher runs with fewer k-points, on the structure relaxed from parallel spins. With the full k-points, and relaxed only where that promised a gain, this state lies 6.4 meV per Co below the state without moments. Relaxing this order promised next to no gain, so its structure is the one to which the parallel start relaxed."]}}